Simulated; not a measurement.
{"formula": "Ba2RhIr3Sb4", "space_group": "P-4m2", "property": "Bader charges", "method": {"name": "r²SCAN, with Bader's analysis of the density", "program": "our DFT code", "known_error": "In our tests on over 100 crystals, our DFT code's and VASP's mean charges of an element differed by 0.01 e in the median, and by about 0.3 e at most, in perchlorates, where our DFT code's match a calculation with all the electrons."}, "notes": ["Sites are numbered by element in the order of the structure's list, and are given only where an element's atoms differ by 0.05 e or more.", "A Bader charge is not an oxidation state: in a salt it's usually smaller, and in an alloy it also counts how the atoms share the space.", "Our own script averages the atoms' charges, and gives any maximum of the density on a bond between two like atoms of a non-metal or metalloid to those atoms.", "Electrons between the atoms, as in an electride, count as an atom's unless the density has a maximum there.", "The values leave out spin–orbit coupling.", "The remaining notes are on the crystal's structure and ground state.", "The magnetic orders were compared without spin–orbit coupling, which is strong on Rh, and can change which is lowest."], "caution": "The crystal's structure or ground state is in some doubt; see the notes after the results.", "values": {"mean_charges_e": {"Ba": 1.28, "Rh": -0.5, "Ir": -1.07, "Sb": 0.29}, "charges_of_unlike_sites_e": {"Ir1": -0.88, "Ir2": -1.16, "Sb1": 0.37, "Sb2": 0.37, "Sb3": 0.2}, "mean_basin_volumes_Å3": {"Ba": 24.2, "Rh": 21.2, "Ir": 24.7, "Sb": 21.9}}, "structure": {"cell": {"a": 4.679, "c": 10.577}, "sites": [["Ba", "2g", 0, 0.5, 0.2505], ["Rh", "1a", 0, 0, 0], ["Ir", "1b", 0.5, 0.5, 0], ["Ir", "2g", 0, 0.5, 0.6192], ["Sb", "1c", 0.5, 0.5, 0.5], ["Sb", "1d", 0, 0, 0.5], ["Sb", "2g", 0, 0.5, 0.8738]], "relaxed_in": "r²SCAN", "starting_structure": "a calculated one from the Alexandria database"}, "ground_state": {"method": "r²SCAN", "program": "our DFT code", "energy_above_hull_meV_per_atom": 32, "magnetic_order": "ferromagnetic", "kind_of_order_is_decided_in_this_method": false}, "notes_on_the_results": {"notes": ["The remaining notes are on the crystal's structure and ground state.", "The magnetic order is undecided, since the lowest states are too close to rank with confidence. DFT often gives a metal weak moments that the real one lacks, so this one's may not be real."]}, "run_times": {"this_property": ["Our DFT code, r²SCAN single point with Bader charges (10 atoms, 512 k-points, spin-polarised): 61 s on 16 vCPUs (AMD EPYC)."]}}